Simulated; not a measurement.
{"formula": "Mg2InMoO6", "space_group": "P1", "property": "lattice thermal conductivity", "of": {"temperature_K": 600}, "method": {"name": "the phonons' Boltzmann equation with three-phonon, four-phonon and isotope scattering but none by spins, and wave-like tunnelling between branches, on forces from r²SCAN+U", "program": "The DFT code, phono3py 4.13 and FourPhonon 1.3, with our own scripts for the force constants", "known_error": "In our test of r²SCAN near 300 K on 7 crystals with such strongly damped phonons, it was typically a factor of 1.4 from the measured value, and mostly too low. None of those was a metal or a magnet, or held hydrogen."}, "notes": ["The crystal is taken as perfectly ordered, and any mixing of its elements on one kind of site, as in a solid solution, would usually lower the conductivity, and greatly if their masses differ widely.", "The conductivity is a mean over directions, for the perfect lattice as it is at 0 K, whether or not that survives to this temperature.", "The force constants were fitted to the forces in 296 randomly displaced supercells, with Born charges found by perturbation theory with PBEsol+U, on the crystal as relaxed in that, with a U of 4.38 eV on Mo.", "The forces are those of the ferromagnetic state that was calculated, at 0 K. Heat that the spins carry is left out, and so is their scattering of phonons. That scattering would lower the lattice's part, above all where the spins are disordered. In our test at 300 K, MnF₂, MnO and MnTe, and NiO and Fe₂O₃ with a U, came out at 0.7 to 1.4 times their measured conductivities, but Cr₂O₃ at 3.4 times.", "The strongest bonds set the cubic forces' share, which says little of a loosely held atom.", "The carriers' medians are weighted by the heat that each mode carries, and that of the free path needn't be the product of the other two. These medians follow whichever modes still carry the heat, so more scattering can raise them.", "Branches are counted from the lowest at each wavevector.", "The phonons' mesh has 891 wavevectors, and a listed mode's share of the heat is that of all its equivalent wavevectors together. The modes nearest Γ also stand for the longer waves that the mesh misses, so their shares, and those of the lowest frequencies, depend on the mesh.", "Tunnelling between branches is in the conductivity, and is left out of the shares of the heat and of the medians.", "The heat capacity and the diffusivity too are the vibrations' alone.", "Wavevectors q are in the reciprocal axes of the conventional cell.", "The remaining notes are on the crystal's structure and ground state.", "The gap in r²SCAN+U may be too narrow, but a U on Mo or W can also open a gap in a crystal that is really a metal.", "r²SCAN+U can choose the wrong magnetic order, or give one to a crystal that really has none.", "A U can give moments to a compound with one d electron that really has none, as it does the metal SrVO₃, and VO₂, whose ions really pair."], "caution": "Some of these results are doubtful; see the notes after them.", "values": {"conductivity_W_per_m_K": 3.3, "conductivity_by_axis_W_per_m_K": {"a": 3.3, "b": 3.3, "c": 3.3}, "principal_conductivities_W_per_m_K": [3.2, 3.3, 3.5], "isotopically_pure_conductivity_W_per_m_K": 3.3, "conductivity_in_100_nm_grains_W_per_m_K": 2.7, "conductivity_by_axis_within_one_100_nm_grain_W_per_m_K": {"a": 2.6, "b": 2.7, "c": 2.6}, "frequency_below_which_heat_is_carried_in_100_nm_grains_cm-1": {"50%": 80, "90%": 253}, "percent_of_heat_by_the_lowest_three_branches_in_100_nm_grains": 83, "lattice_thermal_diffusivity_mm2_per_s": 0.96, "isochoric_heat_capacity_MJ_per_m3_K": 3.45, "heat_carriers": {"median_free_path_nm": 20, "median_speed_km_per_s": 3.6, "median_lifetime_ps": 4.8, "percent_of_heat_capacity_that_carries_half_the_heat": 0.43}, "frequency_below_which_heat_is_carried_cm-1": {"50%": 64, "90%": 170}, "percent_of_heat_by_frequency_cm-1": {"0 to 50": 23, "50 to 100": 54, "100 to 150": 11, "150 to 200": 4, "200 to 250": 1, "250 to 300": 1, "300 to 350": 2, "over 350": 4}, "percent_of_heat_by_branch": {"1": 26, "2": 32, "3": 29, "4": 2, "5": 2, "6": 1, "7 to 30": 8}, "modes_that_carry_the_most_heat": [{"branch": 3, "at": "q = (0, 0, 1/9)", "equivalent_wavevectors": 2, "frequency_cm-1": 54, "speed_km_per_s": 6.6, "lifetime_ps": 16, "percent_of_heat": 3.8}, {"branch": 3, "at": "q = (1/11, 0, 0)", "equivalent_wavevectors": 2, "frequency_cm-1": 52, "speed_km_per_s": 7.1, "lifetime_ps": 14, "percent_of_heat": 3.8}, {"branch": 3, "at": "q = (1/11, 1/9, 1/9)", "equivalent_wavevectors": 2, "frequency_cm-1": 60, "speed_km_per_s": 7.0, "lifetime_ps": 8.9, "percent_of_heat": 2.6}, {"branch": 3, "at": "q = (0, 1/9, 0)", "equivalent_wavevectors": 2, "frequency_cm-1": 61, "speed_km_per_s": 6.8, "lifetime_ps": 7.4, "percent_of_heat": 2.0}, {"branch": 2, "at": "q = (1/11, 0, 1/9)", "equivalent_wavevectors": 2, "frequency_cm-1": 36, "speed_km_per_s": 4.0, "lifetime_ps": 23, "percent_of_heat": 1.9}, {"branch": 3, "at": "q = (1/11, 1/9, 0)", "equivalent_wavevectors": 2, "frequency_cm-1": 63, "speed_km_per_s": 6.7, "lifetime_ps": 7.4, "percent_of_heat": 1.8}, {"branch": 1, "at": "q = (0, 1/9, 1/9)", "equivalent_wavevectors": 2, "frequency_cm-1": 38, "speed_km_per_s": 3.8, "lifetime_ps": 24, "percent_of_heat": 1.8}, {"branch": 1, "at": "q = (1/11, 1/9, 0)", "equivalent_wavevectors": 2, "frequency_cm-1": 31, "speed_km_per_s": 4.1, "lifetime_ps": 19, "percent_of_heat": 1.7}], "heat_capacity_weighted_anharmonic_linewidth_percent_of_frequency": 4.5, "cubic_forces_at_classical_thermal_displacements_percent_of_harmonic": 23, "four_phonon_percent_of_heat_carrying_phonons_scattering": 8, "tunnelling_percent_of_conductivity": 19}, "structure": {"cell": {"a": 5.193, "b": 5.217, "c": 5.573, "alpha": 62.16, "beta": 62.44, "gamma": 61.05}, "sites": [["Mg", "1a", 0, 0, 0], ["Mg", "1a", 0.4959, 0.5137, 0.4991], ["In", "1a", 0.7908, 0.7902, 0.6421], ["Mo", "1a", 0.2921, 0.3075, 0.1163], ["O", "1a", 0.1065, 0.3854, 0.8291], ["O", "1a", 0.1885, 0.9239, 0.3112], ["O", "1a", 0.3777, 0.7005, 0.8191], ["O", "1a", 0.5509, 0.2212, 0.3038], ["O", "1a", 0.6816, 0.1151, 0.8225], ["O", "1a", 0.905, 0.5872, 0.3026]], "relaxed_in": "r²SCAN+U (U = 2.7 eV on Mo)", "starting_structure": "a calculated one from the Alexandria database"}, "ground_state": {"method": "r²SCAN+U", "program": "dft", "energy_above_hull_meV_per_atom": 52, "magnetic_order": "ferromagnetic"}, "notes_on_the_results": {"notes": ["The direction of the lowest principal value lies 40° from a.", "The conductivity would be 7% higher without four-phonon scattering, and unchanged in the relaxation-time approximation.", "Our own correction for the longest sound waves, which phono3py's mesh samples poorly, gives 14% of the conductivity.", "The grains' walls are taken to scatter every phonon. The conductivity in grains includes 0.62 W/(m K) of tunnelling, which was calculated again with the walls' scattering added to the modes' widths. The values by axis within one grain include tunnelling.", "Tunnelling isn't calculated again for the mean values without four-phonon scattering and with one isotope of each element, but is held at 0.62 W/(m K).", "By the fitted force constants, the lowest optical mode at Γ is 160 cm⁻¹, with 57% of its kinetic energy on In, 25% on O and 11% on Mo; and the lowest mode of the waves that double the cell, at q = (1/2, 0, 1/2), is 102 cm⁻¹, with 66% of its kinetic energy on In, 18% on Mo and 11% on O. A mode can be low because its atoms are heavy, so these shares needn't show which atom is held most loosely.", "At 600 K its phonons are strongly damped. Heat then also shifts their frequencies, which is left out, and can change the value by a third or more.", "A separate calculation of its harmonic spectrum, by frozen waves, found no imaginary mode at its own wavevectors."]}, "run_times": {"this_property": ["Drawing of randomly displaced supercells: 3 s on 4 vCPUs (AMD EPYC).", "r²SCAN+U single point, 300 runs (spin-polarised): from 9 s (30 atoms, 18 k-points) to 56 s (50 atoms, 18 k-points) on 16 vCPUs, summing to 1.9 h.", "PBEsol+U single point, 4 runs (10 atoms, spin-polarised): from 8 s (48 k-points, light settings) to 25 s (100 k-points) on 4 vCPUs (Intel Xeon), summing to 72 s.", "PBEsol+U search for the lowest filling of the orbitals, 2 runs (10 atoms, 3×3×3 k-mesh, spin-polarised, light settings): 9 to 30 s each on 4 vCPUs (Intel Xeon).", "PBEsol+U relaxation, 2 runs (10 atoms, spin-polarised): 16 s (7×7×7 k-mesh, 2 steps) and 21 s (100 k-points, 8 steps) on 16 vCPUs (AMD EPYC).", "PBEsol+U single point with band energies, 3 runs (10 atoms, 7×7×7 k-mesh, spin-polarised): from 15 s (bands at 15 k-points) to 25 s (bands at 263 k-points) on 16 vCPUs (AMD EPYC), summing to 56 s.", "PBEsol+U DFPT permittivity and Born charges with their ground state (10 atoms, 6×6×6 k-mesh, further k-points of its own for the field's response, spin-polarised): 57 s on 16 vCPUs (AMD EPYC).", "phono3py and FourPhonon, phonon Boltzmann transport with three-phonon scattering and randomly sampled four-phonon processes, after a fit of force constants to given forces (10 atoms, 891 three-phonon q-points): 15 min on 16 vCPUs (Intel Xeon).", "Together these used 35 vCPU-hours."]}}